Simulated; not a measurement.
{"formula": "Rb2KNpO4", "space_group": "C2/m", "property": "band gap", "method": {"name": "HSE06, without phonons or spin–orbit coupling", "program": "dft", "known_error": "We have no test on such magnets, and in our tests on four magnetic dioxides of actinides HSE06 missed the measured gap by 0.3 eV on average."}, "notes": ["The least direct gap is taken within one spin.", "Spin–orbit coupling, which is left out, splits a partly filled f shell, and may change this gap markedly.", "Coordinates of k are in the reciprocal axes of the conventional cell.", "The remaining notes are on the crystal's structure and ground state.", "A partly filled 5f shell has several states in r²SCAN, and a calculation can end in one that is up to 0.1 eV per atom above the lowest, with another gap and another ranking of the magnetic orders.", "The ground state's moments on neptunium are the spins alone, without the orbital moments that spin–orbit coupling brings. The real moments on neptunium, and their order, may be quite different, or they may vanish.", "r²SCAN puts the filled 5f levels of neptunium too high and the empty ones too low, so the real gap may be much wider than r²SCAN's, as it was by 1.5 to 2 eV in our tests of three dioxides.", "r²SCAN can choose the wrong magnetic order, or give one to a crystal that really has none."], "caution": "The crystal's structure or ground state is in some doubt; see the notes after the results.", "values": {"band_gap_eV": 3.37, "gap_type": "indirect", "valence_top_at": "zone-boundary point k = (1, 0, 0)", "conduction_bottom_at": "zone-boundary point k = (0.5, 0.5, 0)", "least_direct_gap_eV": 3.43, "least_direct_gap_at": "zone-boundary point k = (0.5, 0.5, −0.5)", "band_gap_with_spin_orbit_eV": null}, "structure": {"cell": {"a": 12.905, "b": 3.582, "c": 6.555, "beta": 103.42}, "sites": [["Rb", "4i", 0.2625, 0, 0.7577], ["K", "2a", 0, 0, 0], ["Np", "2d", 0, 0.5, 0.5], ["O", "4i", 0.0923, 0, 0.4118], ["O", "4i", 0.4039, 0, 0.2138]], "relaxed_in": "r²SCAN", "starting_structure": "a calculated one from the Alexandria database"}, "ground_state": {"method": "r²SCAN", "program": "dft", "energy_above_hull_meV_per_atom": 0, "band_gap_eV": 1.25, "band_gap_with_spin_orbit_eV": 1.09, "magnetic_order": "ferromagnetic", "kind_of_order_is_decided_in_this_method": false}, "notes_on_the_results": {"notes": ["Both edges belong to the majority spin.", "HSE06 with spin–orbit coupling isn't set up here for magnets. The change that the coupling makes in r²SCAN would leave a gap of 3.21 eV, but what it does to this partly filled shell there needn't hold in HSE06.", "The remaining notes are on the crystal's structure and ground state.", "The magnetic order is undecided, since the lowest states are too close to rank with confidence."]}, "run_times": {"this_property": ["HSE06 single point with band energies, 2 runs (8 atoms, 64 k-points, bands at 4 k-points, spin-polarised): 2.7 to 16 min each on 16 vCPUs (Intel Xeon).", "PBEsol+U single point, 2 runs (8 atoms, 16 k-points, spin-polarised): 9 s each on 4 vCPUs (Intel Xeon).", "PBEsol+U search for the lowest filling of the orbitals (8 atoms, 16 k-points, spin-polarised, light settings): 57 s on 4 vCPUs (Intel Xeon).", "Together these used 5.0 vCPU-hours."]}}